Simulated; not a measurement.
{"subject": "Segregation of Bi to the coincidence interface of Cu(111) with Ti(0001)", "series": ["Guests at the coincidence interface of Cu(111) with Ti(0001), in which the guest changes", "Bi at the interfaces of Cu (fcc), in which the other material or the faces that meet changes"], "method": "Plane-wave PAW r²SCAN, at a cutoff of 450 eV, with no spin–orbit coupling, zero-point energy or entropy. The periodic cell has 120 sites and one guest for every 0.66 nm² of the interface, 8.8 Å from its images. Its size is fixed, and its second interface, whose atoms are held, is 14.7 Å away across the Cu. The learned potential PET-MAD proposed forms at the interface from 25 starts. r²SCAN relaxed 6 of those forms, mostly the likeliest to be lowest. The perfect crystal, in a cell of 108 sites, was searched likewise. The starts had the guest both on sites and in holes, and an atom that it replaces goes to the perfect crystal. A guest beside a vacancy wasn't tried, and a large one may lie lower there. Nor was it tried on the sites of the Ti or inside that, where it may lie lower. Relaxations ran to 0.015 eV/Å, looser than the program's default, on 6 k-points with a Gaussian smearing of 0.25 eV. Each energy is a single point on 35 k-points, at a smearing of 0.15 eV, with a search for lower electronic states, extrapolated to no smearing. In those the program solves a few k-points and interpolates to the rest, which isn't its default, and the search's trials take a coarser mesh. The other cells' meshes are about as dense. The other methods are such single points on r²SCAN's lowest structures, scaled to their own volume of Cu: PBEsol (360 eV, lengths × 0.9964) and RPBE (360 eV, lengths × 1.0269). Neighbours are an element's atoms up to 1.25 times as far as its nearest. A Bader charge is left out where the program warned that the basins are ill-defined. A segregation energy is a form's energy less that of the guest's lowest form in the perfect crystal, so a negative one means that the interface binds it. Whether the guest would dissolve or precipitate isn't tested.", "known_errors": "In our tests on 6 cases at interfaces, twice the area moved the lowest segregation energy by 0.04 eV on average (8% of the mean size, and at most 0.11 eV), and the change in the work of separation by 0.07 eV on average (8% of the mean size, and at most 0.18 eV). Harder searches on other potentials found a form over 0.05 eV lower, in the bulk or at the interface, in none of 20 random cases, and on the faces in 4 of 20. None of those tests had a compound wire or SiO2. ", "lab_check": "Too few measurements could be compared to pass or fail our segregation energies at interfaces. Against the only one, a loosely measured enthalpy at Al's interface with Al₂O₃, r²SCAN bound the guest too weakly, by 57% of the measured size.", "clean_interface": {"method": "r²SCAN", "surface_cells_of_wire_and_partner": [4, 3], "angle_between_their_shortest_lattice_vectors_deg": 30.0, "wire_strain_percent": 0, "partner_principal_strains_percent": [-0.6, -0.6], "wire_thickness_A": 14.7, "partner_thickness_A": 9.2, "wire_atoms_in_a_full_layer": 12, "wire_atoms_added_at_the_interface": 0, "wires_outer_layers": [{"atoms": 12, "spacing_from_the_partners_first_layer_A": 2.27}], "pairs_across_the_interface": {"Cu-Ti": {"shortest_A": 2.49, "within_3.5_A": {"pairs_per_nm2": 54.2, "mean_A": 2.88}}}, "work_of_separation_J_m2": 3.37, "work_of_parting_one_layer_within_the_wire_J_m2": 2.93, "found_by": "learned potentials' searches over translations and the number of the wire's atoms, with the lowest forms relaxed in r²SCAN. The orientation and termination were chosen, and the interface was kept sharp."}, "in_the_perfect_crystal": [{"form": "in place of Cu", "r²SCAN": {"site_without_the_guest": {"neighbours": "12 Cu at a mean 2.53 Å", "Voronoi_volume_A3": 11.4}, "guest_to_neighbours_A": {"Cu": [2.67, 2.67, 2.67, 2.67, 2.67, 2.67, 2.67, 2.67, 2.67, 2.67, 2.67, 2.67]}, "guest_Voronoi_volume_A3": 13.4, "largest_move_of_the_host_A": 0.14, "guest_Bader_charge_e": 0.14}}], "at_the_interface": [{"form": "in place of Cu, 1.1 Å from the plane (the roomiest site)", "such_places_per_nm2": 13.55, "r²SCAN": {"site_without_the_guest": {"neighbours": "9 Cu at a mean 2.54 Å and 1 Ti at a mean 2.49 Å", "Voronoi_volume_A3": 12.5}, "guest_to_neighbours_A": {"Cu": [2.56, 2.68, 2.68, 2.68, 2.69, 2.7, 2.71, 2.75, 2.81], "Ti": [2.72, 3.03, 3.05]}, "guest_Voronoi_volume_A3": 14.7, "largest_move_of_the_host_A": 0.3, "segregation_energy_eV": -0.42}}, {"form": "in place of Cu, 1.1 Å from the plane", "such_places_per_nm2": 4.52, "r²SCAN": {"site_without_the_guest": {"neighbours": "9 Cu at a mean 2.55 Å and 3 Ti at a mean 2.75 Å", "Voronoi_volume_A3": 12.3}, "guest_to_neighbours_A": {"Cu": [2.58, 2.58, 2.58, 2.72, 2.72, 2.73, 2.73, 2.73, 2.73], "Ti": [2.88, 2.89, 2.89]}, "guest_Voronoi_volume_A3": 14.3, "largest_move_of_the_host_A": 0.18, "segregation_energy_eV": -0.32}}, {"form": "in place of Cu, 3.2 Å from the plane (the tightest site)", "such_places_per_nm2": 13.55, "r²SCAN": {"site_without_the_guest": {"neighbours": "12 Cu at a mean 2.54 Å", "Voronoi_volume_A3": 11.5}, "guest_to_neighbours_A": {"Cu": [2.63, 2.64, 2.64, 2.65, 2.65, 2.65, 2.67, 2.7, 2.71, 2.73, 2.73, 2.75]}, "guest_Voronoi_volume_A3": 13.6, "largest_move_of_the_host_A": 0.27, "guest_Bader_charge_e": 0.12, "segregation_energy_eV": -0.16}}, {"form": "in place of Cu, 3.2 Å from the plane", "such_places_per_nm2": 4.52, "r²SCAN": {"site_without_the_guest": {"neighbours": "12 Cu at a mean 2.53 Å", "Voronoi_volume_A3": 11.5}, "guest_to_neighbours_A": {"Cu": [2.62, 2.62, 2.63, 2.65, 2.66, 2.66, 2.71, 2.71, 2.71, 2.72, 2.72, 2.72]}, "guest_Voronoi_volume_A3": 13.5, "largest_move_of_the_host_A": 0.25, "guest_Bader_charge_e": 0.11, "segregation_energy_eV": -0.11}}, {"form": "near a site of Cu, whose atom it has pushed into a hole, 1.0 Å from the plane", "such_places_per_nm2": 13.55, "r²SCAN": {"site_without_the_guest": {"neighbours": "9 Cu at a mean 2.54 Å and 1 Ti at a mean 2.49 Å", "Voronoi_volume_A3": 12.5}, "guest_off_that_site_A": 0.89, "guest_to_neighbours_A": {"Cu": [2.49, 2.51, 2.52, 2.55, 2.61, 2.64, 2.66, 2.93], "Ti": [2.8, 2.86, 3.25, 3.32]}, "guest_Voronoi_volume_A3": 14.1, "largest_move_of_the_host_but_for_the_pushed_atom_A": 1.0, "segregation_energy_eV": 1.26}}], "lowest_form": {"segregation_energy_eV": {"r²SCAN": -0.42, "PBEsol": -0.46, "RPBE": -0.42}, "agreement": "The methods agree on the sign. In r²SCAN, PBEsol and RPBE the interface binds the guest. They span 0.04 eV, or 9% of the largest."}, "cohesion": {"method": "The cell is parted between its two materials by 13 Å of vacuum, with a dipole correction, and relaxed. The change in the work of separation is the guest's energy on the faces less that in its lowest form at the interface (Rice and Wang's measure), so a positive one strengthens it and a negative one embrittles it. This is ideal brittle parting, with no plasticity, and it matters only as far as the guest gathers there. r²SCAN relaxed 7 of the potential's forms on the faces. The two materials stay joined at the cell's second interface.", "lab_check": "This sort missed its lab check, of the sign of a guest's effect on adhesion. With the guest in the lowest form that counted on either face, r²SCAN (in some cases r²SCAN+rVV10) had the right sign in 12 of 13 cases where it lowers a measured adhesion, and in 6 of 11 where it raises one (3 of 11 before we found values on oxides' faces unsound, and stopped counting them). With the guest kept on the wire's face those were 9 of 13 and 9 of 11. Most of the measurements are loose, and a bare face can be far more reactive than a real one.", "doubts": ["Some of these results are doubtful; see the notes after them."], "with_the_guest_on_the_face_of_the_wire": {"form": "in place of Cu, 1.0 Å beyond the outermost plane of the face of Cu", "r²SCAN": {"site_without_the_guest": {"neighbours": "9 Cu at a mean 2.52 Å"}, "guest_off_that_site_A": 1.02, "guest_to_neighbours_A": {"Cu": [2.75, 2.75, 2.75, 2.75, 2.75, 2.75, 3.34, 3.34, 3.34]}, "largest_move_of_the_host_A": 0.05, "guest_Bader_charge_e": 0.07, "change_in_work_function_eV": -0.33, "segregation_energy_eV": -2.78}, "change_in_work_of_separation_eV_per_guest": {"r²SCAN": -2.36, "PBEsol": -2.14, "RPBE": -1.81}, "at_this_coverage": {"r²SCAN": {"J_m2": -0.57, "percent_of_the_clean_work": -16.9}}, "agreement": "The methods agree on the sign. In r²SCAN, PBEsol and RPBE it lowers the work of this parting, which isn't the easiest. They span 0.55 eV, or 23% of the largest."}, "with_the_guest_on_the_face_of_the_other_material": {"form": "added, 2.1 Å beyond the outermost plane of the face of Ti", "r²SCAN": {"guest_to_neighbours_A": {"Ti": [2.65]}, "largest_move_of_the_host_A": 0.51, "change_in_work_function_eV": 0.21, "segregation_energy_eV": -3.52}, "change_in_work_of_separation_eV_per_guest": {"r²SCAN": -3.1, "PBEsol": -2.7, "RPBE": -2.49}, "at_this_coverage": {"r²SCAN": {"J_m2": -0.75, "percent_of_the_clean_work": -22.2}}, "agreement": "The methods agree on the sign. In r²SCAN, PBEsol and RPBE it lowers the work of separation of the interface. They span 0.61 eV, or 20% of the largest."}, "notes_on_the_results": {"doubts": ["In r²SCAN, PBEsol and RPBE, on the faces, the cell without the guest is magnetic, and the guest can change its moments.", "The clean Cu parts more easily within itself, so this isn't where the joint would break, and its own atoms may also gain by staying on the other face."]}}, "structure": {"about": "The lowest form at the interface, relaxed in r²SCAN, in Å, from the guest outwards. The interface is normal to z.", "cell": [[7.585, 4.379, 0.0], [-7.585, 4.379, 0.0], [0.0, 0.0, 23.902]], "atoms": "Bi 0.00 0.00 0.00; Cu 1.27 -2.22 -0.05; Cu -2.66 0.23 -0.19; Cu 2.67 0.21 -0.11; Cu -0.10 -1.40 -2.28; Cu 1.13 2.43 -0.22; Cu -1.55 -2.21 -0.14; Cu -1.36 2.35 -0.02; Ti -0.67 1.06 2.41; Cu 1.22 0.88 -2.30; Cu -1.36 0.88 -2.30; Ti 1.97 -0.63 2.21; Ti -0.51 -2.06 2.19; Cu 2.43 -1.32 -2.23; Cu -2.64 -1.32 -2.24; Ti 2.01 2.33 2.15; Cu -0.11 3.07 -2.26; Ti -3.12 -0.61 2.15; Cu 3.64 -2.07 -0.17; Cu -0.04 -4.19 -0.16; Cu 1.20 -3.53 -2.24; Cu -3.90 -2.03 -0.06; Cu -1.36 -3.54 -2.25; Ti -0.62 3.82 2.17; Cu 3.75 0.87 -2.23; Ti -3.07 2.39 2.17; Cu 1.17 -0.60 -4.31; Cu -1.36 -0.59 -4.31; Cu -3.90 0.87 -2.26; Cu -0.09 1.60 -4.32; Ti 1.17 0.89 4.43; Ti -1.43 -0.61 4.42; Ti 1.11 -2.02 4.45; Cu 5.05 0.00 -0.10; Ti 4.47 0.94 2.19; Cu -5.08 0.05 -0.12; Cu -0.10 -2.80 -4.31; Cu 2.45 1.60 -4.31; Cu -2.63 1.60 -4.31; Ti -1.47 2.46 4.52; Cu 4.96 -1.35 -2.22; Cu 2.43 -2.78 -4.30; Cu 3.69 -0.59 -4.28; Cu -2.62 -2.78 -4.30; Ti 3.63 -0.56 4.42; Cu -5.13 -1.34 -2.25; Ti -1.40 -3.46 4.42; Cu -3.89 -0.59 -4.31; Ti -3.87 0.91 4.39; Ti -5.62 0.89 2.21; Ti -3.97 -1.98 4.44; Cu -0.11 0.14 -6.37; Cu 1.16 -2.05 -6.37; Cu 2.42 0.14 -6.36; Cu -1.37 -2.04 -6.36; Cu 1.16 2.33 -6.36; Cu -2.63 0.14 -6.36; Ti -0.57 0.91 6.82; Cu -1.37 2.33 -6.37; Ti 1.96 -0.57 6.84; Ti -0.55 -2.02 6.83; Ti 1.97 2.35 6.82; Ti -3.09 -0.57 6.82; Cu 6.22 -0.60 -4.31; Cu 3.68 -2.04 -6.35; Cu -0.11 -4.24 -6.36; Cu -3.89 -2.04 -6.36; Cu -6.41 -0.60 -4.30; Ti -0.56 3.83 6.83; Ti -3.10 2.36 6.84; Ti -6.50 -0.62 4.39; Cu 4.94 0.14 -6.35; Cu -5.17 0.14 -6.36; Ti 4.49 0.91 6.81; Cu -0.12 -1.31 -8.42; Cu 1.15 0.88 -8.40; Cu -1.38 0.88 -8.43; Cu 2.41 -1.31 -8.42; Ti -5.62 0.89 6.81; Cu -2.64 -1.31 -8.42; Cu -0.12 3.07 -8.42; Ti 1.13 0.89 9.04; Ti -1.40 -0.56 9.04; Cu 1.15 -3.50 -8.42; Cu -1.38 -3.50 -8.40; Cu 3.68 0.88 -8.42; Cu -3.91 0.88 -8.40; Ti 1.13 -2.02 9.06; Ti -1.40 2.35 9.06; Ti 3.65 -0.56 9.04; Ti -1.40 -3.48 9.04; Cu 4.94 -1.31 -8.42; Ti -3.93 0.89 9.04; Cu -5.17 -1.31 -8.42; Ti -3.93 -2.02 9.06; Cu 1.14 -0.55 -10.46; Cu -0.11 1.61 -10.46; Cu -1.39 -0.57 -10.50; Cu -0.14 -2.77 -10.46; Cu 2.38 1.61 -10.46; Cu -2.67 1.61 -10.46; Cu 2.42 -2.77 -10.46; Ti -6.46 -0.56 9.04; Cu 3.67 -0.57 -10.50; Cu -2.64 -2.77 -10.46; Cu -3.92 -0.55 -10.46; Cu -0.13 0.16 11.29; Cu 2.39 0.17 11.29; Cu -1.41 -2.03 11.29; Cu 1.12 2.35 11.29; Cu -2.67 0.17 11.29; Cu 1.13 -2.02 11.50; Cu -1.40 2.35 11.50; Cu 3.65 -2.03 11.29; Cu -0.14 -4.21 11.29; Cu 6.19 -0.55 -10.46; Cu 4.92 0.16 11.29; Cu -3.93 -2.02 11.50; Cu -6.45 -0.57 -10.50; Cu -5.19 0.16 11.29"}, "run_times": ["relaxations with the learned potential PET-MAD, which propose the guest's sites, 3 runs (108 to 120 atoms): 110 to 247 s each on 16 vCPUs (AMD EPYC, Intel Xeon).", "r²SCAN relaxation, 13 runs (108 to 121 atoms): 86 to 2,480 s each on 8 vCPUs (AMD EPYC, AMD EPYC 9755, Intel Xeon).", "r²SCAN single point, with a search for lower electronic states, in the DFT code, 3 runs (108 to 120 atoms): 354 to 780 s each on 16 vCPUs (AMD EPYC).", "PBEsol stresses of the perfect crystal, for its lattice, in the DFT code (1 atoms): 4 s on 16 vCPUs (AMD EPYC).", "PBEsol single point, with a search for lower electronic states, in the DFT code, 2 runs (108 atoms): 314 to 319 s each on 8 vCPUs (AMD EPYC).", "RPBE stresses of the perfect crystal, for its lattice, in the DFT code (1 atoms): 5 s on 16 vCPUs (AMD EPYC).", "RPBE single point, with a search for lower electronic states, in the DFT code, 2 runs (108 atoms): 337 to 466 s each on 8 vCPUs (AMD EPYC).", "r²SCAN single point, with a search for lower electronic states, in the DFT code, 7 runs (120 to 121 atoms): 54 to 78 s each on one H100.", "PBEsol single point, with a search for lower electronic states, in the DFT code, 3 runs (120 to 121 atoms): 26 to 68 s each on one H100.", "PBEsol single point, with a search for lower electronic states, in the DFT code, 2 runs (120 atoms): 21 to 31 s each on one H200.", "RPBE single point, with a search for lower electronic states, in the DFT code, 3 runs (120 to 121 atoms): 29 to 93 s each on one H100.", "RPBE single point, with a search for lower electronic states, in the DFT code, 2 runs (120 atoms): 23 to 26 s each on one H200.", "r²SCAN relaxation (120 atoms): 27 s on one H200.", "r²SCAN relaxation, 13 runs (120 to 121 atoms): 20 to 58 s each on one H100.", "r²SCAN single point, with a search for lower electronic states, in the DFT code (120 atoms): 118 s on one H200."]}